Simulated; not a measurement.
{"formula": "ThCo9Si2", "space_group": "I4_1/amd", "property": "orbital make-up of the electronic states", "method": {"name": "r²SCAN, with Löwdin's projections of the states", "program": "our DFT code", "known_error": "In our tests on 61 crystals, our DFT code and VASP agreed within 0.05 eV on a centre and 1 point on a share nine times in ten, but another choice of orbitals often changes a share by 10 to 60% of itself, and typically moves a centre by 0.1 eV, or by 0.3 for an early metal's d and 0.7 for a metal's p."}, "notes": ["Our DFT code projects the states on free atoms' orbitals, made orthogonal by Löwdin's method, and our own script averages over energy, so counts and shares are approximate.", "A shell's centre is the mean energy of the middle 80% of its filled states, over all its element's atoms, and its marks are the means around their 10% and 90% points. Its count includes its share of the bonds, so a formally empty shell has one too.", "Energies are from the Fermi level, and states are counted down to −12 eV, or −17 for Th 6d and Si 3p. A shell may have gaps between its marks, so its centre is a mean and needn't be a level. Weight in a distant band can pull a mark far out, and the centre too.", "Densities of states are of both spins, and are converged to about 5%, except beside narrow peaks and in dips. Those at the Fermi level are averaged over about 0.1 eV, so beside a steep edge they take in its tail.", "The rest of the states lies in shells that aren't named, such as most elements' outer s, or in no orbital, as between the atoms. Most metals' empty p shells aren't projected on, so their neighbours' counts and shares take in part of that weight.", "The d shell of Th is wide enough to take in part of the neighbours' states, so its weight in the filled states and at the Fermi level can be too high.", "The f shell of Th is empty in the free atom, so its count is mixed in from other states, and its weight in the filled states and at the Fermi level depends much on the projection.", "These states are calculated without spin–orbit coupling, which would split Th 5f and Th 6d.", "The remaining notes are on the crystal's structure and ground state.", "r²SCAN puts the magnetic metals Cr, Fe and Co too low in energy beside many of their compounds, so one that has been made can seem unstable, most of all where that element is among its competing phases.", "r²SCAN can give a metal moments that are too large, or that the real one lacks, and can choose the wrong order."], "values": {"filled_shells": {"Th 6d": {"electrons_per_atom": 3.2, "centre_eV": -3.01, "lower_mark_eV": -6.1, "upper_mark_eV": -0.6}, "Th 5f": {"electrons_per_atom": 0.6, "centre_eV": -1.98, "lower_mark_eV": -4.4, "upper_mark_eV": -0.4}, "Co 3d": {"electrons_per_atom": 7.8, "centre_eV": -2.61, "lower_mark_eV": -4.6, "upper_mark_eV": -0.9}, "Si 3p": {"electrons_per_atom": 3.2, "centre_eV": -4.75, "lower_mark_eV": -7.0, "upper_mark_eV": -1.3}}, "states_at_the_fermi_level_per_eV_per_atom": 0.68, "mean_states_per_eV_per_atom_in_ranges_from_the_fermi_level": {"−1.5 to 0 eV": 0.98, "−0.3 to 0 eV": 0.65, "0 to 0.3 eV": 0.96, "0 to 1.5 eV": 0.88}, "shares_at_the_fermi_level_percent": {"Co 3d": 74, "Si 3p": 8, "Th 6d": 6, "Th 5f": 2, "the rest": 10}, "states_at_the_fermi_level_per_eV_per_atom_of_its_element": {"Th 6d": 0.53, "Th 5f": 0.18, "Co 3d": 0.67, "Si 3p": 0.32}}, "structure": {"origin_choice": 2, "cell": {"a": 9.567, "c": 6.58}, "sites": [["Th", "4a", 0, 0.75, 0.125], ["Co", "4b", 0, 0.25, 0.375], ["Co", "32i", 0.1225, 0.0406, 0.1944], ["Si", "8d", 0, 0, 0.5]], "relaxed_in": "r²SCAN", "starting_structure": "a calculated one from the Materials Project"}, "ground_state": {"method": "r²SCAN", "program": "our DFT code", "energy_above_hull_meV_per_atom": 82, "magnetic_order": "ferromagnetic"}, "notes_on_the_results": {"notes": ["Within 1.5 eV of the Fermi level the density of states, per eV and atom and averaged over about 0.1 eV, is highest (1.43) at the lower end of that range. Within 1.5 eV of the Fermi level it is lowest (0.54) at the upper end of that range."]}, "run_times": {"this_property": ["Our DFT code, r²SCAN single point with density of states, with its SCF unconverged (24 atoms, 7×7×7 k-mesh, 12×12×12 k-mesh for the density of states, spin-polarised): 3.0 min on 16 vCPUs (AMD EPYC).", "Our DFT code, r²SCAN single point with density of states (24 atoms, 7×7×7 k-mesh, 12×12×12 k-mesh for the density of states, spin-polarised): 5.7 min on 32 vCPUs (AMD EPYC).", "Together these used 3.8 vCPU-hours."]}}